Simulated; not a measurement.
{"formula": "MgRhIn5", "space_group": "P4/mmm", "property": "plasma frequency and Fermi velocity", "method": {"name": "r²SCAN", "program": "The DFT code and BoltzTraP2 26.3.1", "known_error": "In our tests on 28 metals, its plasma frequencies missed the measured ones by 13% in the median and were mostly too high, most of all in the magnets Fe and FeSn, at 1.7 and 2.6 times the measured."}, "notes": ["BoltzTraP2 interpolated the bands from 320 irreducible k-points. The sums over the Fermi surface are at 300 K, without spin–orbit coupling. The plasma frequency is Drude's, unscreened. All electrons are taken to have one mean free path λ, which isn't calculated. Correlations that make electrons heavier are left out."], "values": {"plasma_frequency_eV": 6.02, "rms_fermi_velocity_1e5_m_per_s": 8.87, "resistivity_times_mean_free_path_1e-16_ohm_m2": 12.8, "lowest_plasma_frequency_eV": 5.69, "highest_plasma_frequency_eV": 6.18, "resistivity_times_mean_free_path_along_best_axis_1e-16_ohm_m2": 12.7, "resistivity_times_mean_free_path_along_worst_axis_1e-16_ohm_m2": 13.2}, "structure": {"cell": {"a": 4.567, "c": 7.554}, "sites": [["Mg", "1a", 0, 0, 0], ["Rh", "1b", 0, 0, 0.5], ["In", "1c", 0.5, 0.5, 0], ["In", "4i", 0, 0.5, 0.2973]], "relaxed_in": "r²SCAN", "starting_structure": "a calculated one from the Alexandria database"}, "ground_state": {"method": "r²SCAN", "program": "dft", "energy_above_hull_meV_per_atom": 60, "magnetic_order": "none"}, "notes_on_the_results": {"notes": ["The plasma frequency is 6.18 eV in the ab plane and 5.69 along c, with a root mean square of 6.02. On their own k-mesh, these sums have 0.40 states per eV and atom at the Fermi level.", "The resistivity times λ is 12.7 × 10⁻¹⁶ Ω m² in the ab plane and 13.2 along c, with a harmonic mean of 12.8."]}, "run_times": {"this_property": ["r²SCAN single point with band energies, 2 runs (7 atoms, 294 k-points): 11 s (bands at 60 k-points) and 12 s (bands at 129 k-points) on 4 vCPUs (AMD EPYC).", "r²SCAN single point with band energies, 3 runs (7 atoms, 294 k-points, bands at 320 k-points): 8 to 10 s each on 16 vCPUs (AMD EPYC), summing to 27 s.", "BoltzTraP2, band interpolation and Boltzmann transport, 3 runs (7 atoms, 6 bands): from 10 s (129 irreducible k-points) to 13 s (60 irreducible k-points) on 4 vCPUs (AMD EPYC), summing to 34 s.", "Together these used 11 vCPU-minutes."]}}